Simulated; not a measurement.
{"formula": "La3NiInS7", "space_group": "P6_3", "property": "surface energy and band edges", "of": {"face": "(0 0 0 1)", "terminations": ["In, with 3 S at 1.05 Å beneath it as cut", "S, with Ni at 0.12 Å and 3 La at 1.24 Å beneath it as cut"]}, "method": {"name": "r²SCAN on a slab, with HSE06 for the band edges that are marked so", "program": "dft"}, "notes": ["The cut isn't flat, but goes round some atoms.", "The cut breaks 6.8 La–S (2.96 to 3.13 Å), 3.4 Ni–S (2.46 Å) and 2.3 In–S (2.41 Å) bonds per nm², for the two new faces together.", "The slab's two sides differ, so its energy and stress are their means, and any pair of numbers is in the order of the terminations.", "The slab is bare and stoichiometric. A learned potential (PET-OMat) chose its cut and starting positions, from which r²SCAN relaxed it, with its middle held.", "The remaining notes are on the crystal's structure and ground state.", "r²SCAN can choose the wrong magnetic order, or give one to a crystal that really has none."], "caution": "Some of these results are doubtful; see the notes after them.", "structure": {"cell": {"a": 10.111, "c": 6.391}, "sites": [["La", "6c", 0.1541, 0.3734, 0], ["Ni", "2a", 0, 0, 0.3247], ["In", "2b", "1/3", "2/3", 0.4296], ["S", "2b", "1/3", "2/3", 0.806], ["S", "6c", 0.0809, 0.5642, 0.2648], ["S", "6c", 0.0939, 0.2203, 0.5874]], "relaxed_in": "r²SCAN", "starting_structure": "a measured one from the Crystallography Open Database", "slab": {"atoms": 72, "thickness_A": 19.2, "surface_cell": {"a": 10.11, "b": 10.11, "gamma": 120.0}}}, "values": {"mean_surface_energy_J_per_m2": null, "ionisation_energy_eV": null, "electron_affinity_eV": null}, "ground_state": {"method": "r²SCAN", "program": "dft", "energy_above_hull_meV_per_atom": 8, "magnetic_order": "antiferromagnetic"}, "notes_on_the_results": {"notes": ["Those differ slightly, which adds to the error of any difference between the runs, and can by itself fail a check.", "The slab, or the cell that it's set against, may not have kept the crystal's state of spins and orbitals, since the slab has under a quarter of that cell's gap. So its figures are unreliable, and none is given as a value.", "The remaining notes are on the crystal's structure and ground state.", "Without a U, the gap in r²SCAN of a compound with moments on an open d shell can be several times too narrow."], "on_the_method": {"known_error": "None applies, since it gives no value."}}, "run_times": {"this_property": ["The learned potential PET-OMat, first guess at the structure, which DFT may not use (24 atoms): 8 s on 4 vCPUs (AMD EPYC).", "The learned potential PET-OMat, screening and relaxations of candidate slabs, 4 runs (at most 96 atoms): from 90 s (1 face) to 8.1 min (13 faces) on 16 vCPUs (AMD EPYC), summing to 16 min.", "r²SCAN relaxation in a fixed cell, 5 runs (spin-polarised, cell with vacuum): from 83 s (48 atoms, 6 k-points, 5 steps) to 2.9 min (72 atoms, 16 k-points, 5 steps) on 16 vCPUs (AMD EPYC), summing to 11 min.", "r²SCAN single point, 19 runs (spin-polarised): from 25 s (24 atoms, 28 k-points) to 16 min (72 atoms, 30 k-points, cell with vacuum) on 16 vCPUs (AMD EPYC), summing to 64 min.", "r²SCAN single point, 3 runs (24 atoms, spin-polarised): from 31 s (16 k-points) to 72 s (24 k-points) on 4 vCPUs (AMD EPYC), summing to 2.7 min.", "r²SCAN single point with band energies, 3 runs (72 atoms, spin-polarised, cell with vacuum): from 3.4 min (8 k-points, bands at 17 k-points) to 4.0 min (36 k-points, bands at 6 k-points) on 16 vCPUs (AMD EPYC), summing to 11 min.", "r²SCAN single point with band energies (24 atoms, 16 k-points, bands at 1 k-point, spin-polarised): 41 s on 4 vCPUs (AMD EPYC).", "HSE06 single point with band energies (24 atoms, 16 k-points, bands at 2 k-points, spin-polarised): 2.3 min on 16 vCPUs (AMD EPYC).", "HSE06 single point, 3 runs (48 atoms, 4 k-points, spin-polarised, cell with vacuum): 3.0 to 12 min each on 16 vCPUs (AMD EPYC), summing to 19 min.", "r²SCAN single point, 2 runs (72 atoms, spin-polarised, cell with vacuum): 3.9 min (4 k-points) and 23 min (36 k-points) on 16 vCPUs (AMD EPYC).", "r²SCAN relaxation in a fixed cell, 2 runs (spin-polarised, cell with vacuum, 7 steps): 7.6 min (48 atoms, 4 k-points) and 37 min (72 atoms, 9 k-points) on 16 vCPUs.", "Together these used 52 vCPU-hours.", "These runs were for 7 cuts of its faces together."]}}